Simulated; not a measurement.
{"material": "amorphous Si₀.₉Mg₀.₁O₁.₉ on GaN", "family": "amorphous insulators on GaN and silicon carbide", "design": {"channel": "GaN", "host": "Si", "guest": "Mg", "share": 0.1, "nitrogen": 0}, "what": "one periodic stack of amorphous Si₀.₉Mg₀.₁O₁.₉ and GaN(0001), with two interfaces", "formula": "Ga120Mg4H18N120O89Si38", "method": "Quenched from the melt with the learned potential PET-MAD, and partly relaxed in r²SCAN with the channel's inner planes held. The barriers use this stack's line-up, HSE06 edges for the channel, and dielectric-dependent PBE0 edges for the vibrating glass. The channel is two mirrored halves, whose backs are capped with hydrogen and face each other across a gap.", "check_against_measurements": {"summary": "Barriers for holes were compared with 18 photoemission values from three groups, mostly of simple oxides on GaN. A change of insulator within one group's values was 0.63 eV off, against 1.03 eV for predicting no change, but among the metal oxides alone it was hardly better than predicting no change. Barriers for electrons failed the same check (1.6 eV off, no better than no change), and oxynitrides, the interface's own dipole and the other properties are unchecked.", "properties": {"barrier for holes": {"bar": "missed, with an error in a change of 0.63 eV, where 0.5 was allowed and predicting no change gives 1.03", "least_change_taken_as_resolved": "0.65 eV"}}, "failed": {"barrier for electrons": "an error in a change of 1.63 eV, against a bar of 0.50 and 1.60 for predicting no change"}}, "known_limit": "Against 12 measured cases on GaN and SiC, ten of this method's conduction edges were within about 0.8 eV, as often high as low. MgO's was about 3 eV too low, and that of an oxide of Al and Ti 1.5 eV too high. So a change in the barrier for electrons between insulators was no better than predicting none.", "caveats": ["By our own rule, a cell is partly crystallised if its cations' strongest Bragg peak is over half a perfect crystal's. Glassy ones have 0.15 to 0.4 of it, and some lie between.", "The hybrid's gaps of these glasses can miss those of real films by about 2 eV either way. Silica's is 9.9 eV against a measured 8.9 (Afanas'ev and Stesmans, 2000), and MgO's barriers on GaN are 2.3 eV for holes and 0.1 for electrons, against a measured 1.2 and 2.8 (Supardan and colleagues, 2019)."], "against_photoemission": "This very pair wasn't compared. In the check's SiO₂ on GaN, the barrier for holes is within 0.1 eV of the median of 2 series of measurements (whose values span 1.2 eV). This design may miss by another amount.", "quench_ps": 13.8, "partly_crystallised": false, "strongest_bragg_peak_of_the_cations": 0.219, "barriers_ev": {"electrons": 3.358, "holes": 2.354}, "r2scan_gap_at_one_k_point_ev": 0.808, "largest_force_left_ev_angstrom": 0.098, "structure_from_learned_potential": {"lattice_angstrom": [[9.567, 5.524, 0.0], [-9.567, 5.524, 0.0], [0.0, 0.0, 46.847]], "sites_fractional": [["Ga", 0.996, 0.4928, 0.599], ["Ga", 0.1792, 0.8335, 0.5978], ["Ga", 0.0024, 0.9981, 0.5973], ["Ga", 0.1761, 0.3362, 0.6009], ["Ga", 0.3342, 0.6632, 0.5979], ["Ga", 0.3345, 0.1637, 0.5987], ["Ga", 0.5046, 0.5019, 0.5979], ["Ga", 0.6699, 0.8343, 0.6002], ["Ga", 0.5092, 0.0047, 0.6001], ["Ga", 0.6698, 0.3339, 0.6013], ["Ga", 0.843, 0.6651, 0.5977], ["Ga", 0.8454, 0.1673, 0.5979], ["N", 0.1645, 0.6622, 0.5854], ["N", 0.3407, 0.9986, 0.5841], ["N", 0.1667, 0.1652, 0.5859], ["N", 0.3383, 0.5011, 0.5842], ["N", 0.5027, 0.8334, 0.5865], ["N", 0.4979, 0.331, 0.5852], ["N", 0.6756, 0.6697, 0.5861], ["N", 0.8361, 0.9941, 0.5837], ["N", 0.6767, 0.1688, 0.5864], ["N", 0.8348, 0.4985, 0.5841], ["N", 0.0109, 0.8352, 0.5862], ["N", 0.0108, 0.3353, 0.5851], ["Ga", 0.1657, 0.6654, 0.5435], ["Ga", 0.3347, 0.0001, 0.5432], ["Ga", 0.167, 0.1674, 0.5439], ["Ga", 0.3335, 0.4995, 0.5433], ["Ga", 0.5006, 0.8339, 0.5442], ["Ga", 0.5, 0.333, 0.5439], ["Ga", 0.6677, 0.6675, 0.5439], ["Ga", 0.8332, 0.999, 0.5429], ["Ga", 0.6679, 0.1675, 0.5444], ["Ga", 0.833, 0.4989, 0.5434], ["Ga", 0.0015, 0.8337, 0.5434], ["Ga", 0.0021, 0.3339, 0.5438], ["N", 0.0, 0.5, 0.5298], ["N", 0.1667, 0.8333, 0.5298], ["N", 0.0, 0.0, 0.5298], ["N", 0.1667, 0.3333, 0.5298], ["N", 0.3333, 0.6667, 0.5298], ["N", 0.3333, 0.1667, 0.5298], ["N", 0.5, 0.5, 0.5298], ["N", 0.6667, 0.8333, 0.5298], ["N", 0.5, 0.0, 0.5298], ["N", 0.6667, 0.3333, 0.5298], ["N", 0.8333, 0.6667, 0.5298], ["N", 0.8333, 0.1667, 0.5298], ["Ga", 0.0, 0.5, 0.488], ["Ga", 0.1667, 0.8333, 0.488], ["Ga", 0.0, 0.0, 0.488], ["Ga", 0.1667, 0.3333, 0.488], ["Ga", 0.3333, 0.6667, 0.488], ["Ga", 0.3333, 0.1667, 0.488], ["Ga", 0.5, 0.5, 0.488], ["Ga", 0.6667, 0.8333, 0.488], ["Ga", 0.5, 0.0, 0.488], ["Ga", 0.6667, 0.3333, 0.488], ["Ga", 0.8333, 0.6667, 0.488], ["Ga", 0.8333, 0.1667, 0.488], ["N", 0.1667, 0.6667, 0.4744], ["N", 0.3333, 1.0, 0.4744], ["N", 0.1667, 0.1667, 0.4744], ["N", 0.3333, 0.5, 0.4744], ["N", 0.5, 0.8333, 0.4744], ["N", 0.5, 0.3333, 0.4744], ["N", 0.6667, 0.6667, 0.4744], ["N", 0.8333, 1.0, 0.4744], ["N", 0.6667, 0.1667, 0.4744], ["N", 0.8333, 0.5, 0.4744], ["N", 0.0, 0.8333, 0.4744], ["N", 1.0, 0.3333, 0.4744], ["Ga", 0.1667, 0.6667, 0.4326], ["Ga", 0.3333, 1.0, 0.4326], ["Ga", 0.1667, 0.1667, 0.4326], ["Ga", 0.3333, 0.5, 0.4326], ["Ga", 0.5, 0.8333, 0.4326], ["Ga", 0.5, 0.3333, 0.4326], ["Ga", 0.6667, 0.6667, 0.4326], ["Ga", 0.8333, 1.0, 0.4326], ["Ga", 0.6667, 0.1667, 0.4326], ["Ga", 0.8333, 0.5, 0.4326], ["Ga", 0.0, 0.8333, 0.4326], ["Ga", 1.0, 0.3333, 0.4326], ["N", 0.0, 0.5, 0.4189], ["N", 0.1667, 0.8333, 0.4189], ["N", 0.0, 0.0, 0.4189], ["N", 0.1667, 0.3333, 0.4189], ["N", 0.3333, 0.6667, 0.4189], ["N", 0.3333, 0.1667, 0.4189], ["N", 0.5, 0.5, 0.4189], ["N", 0.6667, 0.8333, 0.4189], ["N", 0.5, 0.0, 0.4189], ["N", 0.6667, 0.3333, 0.4189], ["N", 0.8333, 0.6667, 0.4189], ["N", 0.8333, 0.1667, 0.4189], ["Ga", 0.0, 0.5, 0.3772], ["Ga", 0.1667, 0.8333, 0.3772], ["Ga", 0.0, 0.0, 0.3772], ["Ga", 0.1667, 0.3333, 0.3772], ["Ga", 0.3333, 0.6667, 0.3772], ["Ga", 0.3333, 0.1667, 0.3772], ["Ga", 0.5, 0.5, 0.3772], ["Ga", 0.6667, 0.8333, 0.3772], ["Ga", 0.5, 0.0, 0.3772], ["Ga", 0.6667, 0.3333, 0.3772], ["Ga", 0.8333, 0.6667, 0.3772], ["Ga", 0.8333, 0.1667, 0.3772], ["N", 0.1667, 0.6667, 0.3635], ["N", 0.3333, 1.0, 0.3635], ["N", 0.1667, 0.1667, 0.3635], ["N", 0.3333, 0.5, 0.3635], ["N", 0.5, 0.8333, 0.3635], ["N", 0.5, 0.3333, 0.3635], ["N", 0.6667, 0.6667, 0.3635], ["N", 0.8333, 1.0, 0.3635], ["N", 0.6667, 0.1667, 0.3635], ["N", 0.8333, 0.5, 0.3635], ["N", 0.0, 0.8333, 0.3635], ["N", 1.0, 0.3333, 0.3635], ["H", 0.3333, 1.0, 0.3417], ["H", 0.1667, 0.1667, 0.3417], ["H", 0.3333, 0.5, 0.3417], ["H", 0.5, 0.8333, 0.3417], ["H", 0.6667, 0.6667, 0.3417], ["H", 0.6667, 0.1667, 0.3417], ["H", 0.8333, 0.5, 0.3417], ["H", 0.0, 0.8333, 0.3417], ["H", 1.0, 0.3333, 0.3417], ["Ga", 0.0011, 0.503, 0.9965], ["Ga", 0.1564, 0.8346, 0.9971], ["Ga", 0.002, 0.0046, 0.0014], ["Ga", 0.1565, 0.3254, 0.0013], ["Ga", 0.3329, 0.6661, 0.9995], ["Ga", 0.3259, 0.1628, 0.0045], ["Ga", 0.5014, 0.4998, 1.0], ["Ga", 0.6656, 0.8387, 0.9996], ["Ga", 0.4903, 0.9927, 0.0016], ["Ga", 0.669, 0.3273, 0.9976], ["Ga", 0.8305, 0.6702, 0.0007], ["Ga", 0.8304, 0.1673, 0.0062], ["N", 0.1659, 0.6692, 0.0114], ["N", 0.3252, 0.9932, 0.0147], ["N", 0.1609, 0.1678, 0.0172], ["N", 0.3291, 0.4948, 0.0119], ["N", 0.4965, 0.829, 0.0152], ["N", 0.5027, 0.3321, 0.0124], ["N", 0.6645, 0.6695, 0.0133], ["N", 0.8314, 0.002, 0.0146], ["N", 0.6598, 0.1612, 0.0143], ["N", 0.8326, 0.5017, 0.011], ["N", 0.9947, 0.8328, 0.015], ["N", 0.9948, 0.3378, 0.0142], ["Ga", 0.1668, 0.6679, 0.054], ["Ga", 0.3313, 0.9973, 0.0558], ["Ga", 0.1652, 0.1665, 0.0572], ["Ga", 0.3329, 0.4997, 0.0548], ["Ga", 0.4996, 0.8324, 0.0558], ["Ga", 0.5013, 0.3337, 0.0551], ["Ga", 0.667, 0.6677, 0.0553], ["Ga", 0.8331, 0.9989, 0.0562], ["Ga", 0.6645, 0.1659, 0.0561], ["Ga", 0.8341, 0.5004, 0.0543], ["Ga", 0.0003, 0.8333, 0.0558], ["Ga", 0.0006, 0.3356, 0.056], ["N", 0.0, 0.5, 0.0691], ["N", 0.1667, 0.8333, 0.0691], ["N", 0.0, 0.0, 0.0691], ["N", 0.1667, 0.3333, 0.0691], ["N", 0.3333, 0.6667, 0.0691], ["N", 0.3333, 0.1667, 0.0691], ["N", 0.5, 0.5, 0.0691], ["N", 0.6667, 0.8333, 0.0691], ["N", 0.5, 0.0, 0.0691], ["N", 0.6667, 0.3333, 0.0691], ["N", 0.8333, 0.6667, 0.0691], ["N", 0.8333, 0.1667, 0.0691], ["Ga", 0.0, 0.5, 0.1109], ["Ga", 0.1667, 0.8333, 0.1109], ["Ga", 0.0, 0.0, 0.1109], ["Ga", 0.1667, 0.3333, 0.1109], ["Ga", 0.3333, 0.6667, 0.1109], ["Ga", 0.3333, 0.1667, 0.1109], ["Ga", 0.5, 0.5, 0.1109], ["Ga", 0.6667, 0.8333, 0.1109], ["Ga", 0.5, 0.0, 0.1109], ["Ga", 0.6667, 0.3333, 0.1109], ["Ga", 0.8333, 0.6667, 0.1109], ["Ga", 0.8333, 0.1667, 0.1109], ["N", 0.1667, 0.6667, 0.1245], ["N", 0.3333, 1.0, 0.1245], ["N", 0.1667, 0.1667, 0.1245], ["N", 0.3333, 0.5, 0.1245], ["N", 0.5, 0.8333, 0.1245], ["N", 0.5, 0.3333, 0.1245], ["N", 0.6667, 0.6667, 0.1245], ["N", 0.8333, 1.0, 0.1245], ["N", 0.6667, 0.1667, 0.1245], ["N", 0.8333, 0.5, 0.1245], ["N", 0.0, 0.8333, 0.1245], ["N", 1.0, 0.3333, 0.1245], ["Ga", 0.1667, 0.6667, 0.1663], ["Ga", 0.3333, 1.0, 0.1663], ["Ga", 0.1667, 0.1667, 0.1663], ["Ga", 0.3333, 0.5, 0.1663], ["Ga", 0.5, 0.8333, 0.1663], ["Ga", 0.5, 0.3333, 0.1663], ["Ga", 0.6667, 0.6667, 0.1663], ["Ga", 0.8333, 1.0, 0.1663], ["Ga", 0.6667, 0.1667, 0.1663], ["Ga", 0.8333, 0.5, 0.1663], ["Ga", 0.0, 0.8333, 0.1663], ["Ga", 1.0, 0.3333, 0.1663], ["N", 0.0, 0.5, 0.18], ["N", 0.1667, 0.8333, 0.18], ["N", 0.0, 0.0, 0.18], ["N", 0.1667, 0.3333, 0.18], ["N", 0.3333, 0.6667, 0.18], ["N", 0.3333, 0.1667, 0.18], ["N", 0.5, 0.5, 0.18], ["N", 0.6667, 0.8333, 0.18], ["N", 0.5, 0.0, 0.18], ["N", 0.6667, 0.3333, 0.18], ["N", 0.8333, 0.6667, 0.18], ["N", 0.8333, 0.1667, 0.18], ["Ga", 0.0, 0.5, 0.2218], ["Ga", 0.1667, 0.8333, 0.2218], ["Ga", 0.0, 0.0, 0.2218], ["Ga", 0.1667, 0.3333, 0.2218], ["Ga", 0.3333, 0.6667, 0.2218], ["Ga", 0.3333, 0.1667, 0.2218], ["Ga", 0.5, 0.5, 0.2218], ["Ga", 0.6667, 0.8333, 0.2218], ["Ga", 0.5, 0.0, 0.2218], ["Ga", 0.6667, 0.3333, 0.2218], ["Ga", 0.8333, 0.6667, 0.2218], ["Ga", 0.8333, 0.1667, 0.2218], ["N", 0.1667, 0.6667, 0.2354], ["N", 0.3333, 1.0, 0.2354], ["N", 0.1667, 0.1667, 0.2354], ["N", 0.3333, 0.5, 0.2354], ["N", 0.5, 0.8333, 0.2354], ["N", 0.5, 0.3333, 0.2354], ["N", 0.6667, 0.6667, 0.2354], ["N", 0.8333, 1.0, 0.2354], ["N", 0.6667, 0.1667, 0.2354], ["N", 0.8333, 0.5, 0.2354], ["N", 0.0, 0.8333, 0.2354], ["N", 1.0, 0.3333, 0.2354], ["H", 0.3333, 1.0, 0.2572], ["H", 0.1667, 0.1667, 0.2572], ["H", 0.3333, 0.5, 0.2572], ["H", 0.5, 0.8333, 0.2572], ["H", 0.6667, 0.6667, 0.2572], ["H", 0.6667, 0.1667, 0.2572], ["H", 0.8333, 0.5, 0.2572], ["H", 0.0, 0.8333, 0.2572], ["H", 1.0, 0.3333, 0.2572], ["O", 0.694, 0.8804, 0.6387], ["O", 0.9837, 0.4226, 0.8177], ["O", 0.2497, 0.9407, 0.7854], ["Si", 0.0825, 0.3651, 0.8302], ["O", 0.86, 0.4076, 0.867], ["Si", 0.0576, 0.4789, 0.9262], ["O", 0.6933, 0.1157, 0.7832], ["O", 0.2049, 0.8609, 0.8793], ["O", 0.0668, 0.2482, 0.8079], ["O", 0.1835, 0.4344, 0.9235], ["Si", 0.423, 0.7088, 0.7678], ["O", 0.7865, 0.7066, 0.6817], ["O", 0.3633, 0.7658, 0.6856], ["O", 0.0137, 0.7949, 0.818], ["O", 0.8184, 0.5354, 0.8225], ["O", 0.7674, 0.1308, 0.8729], ["O", 0.7244, 0.3023, 0.9616], ["Si", 0.9877, 0.004, 0.8949], ["O", 0.5961, 0.5156, 0.7131], ["Si", 0.2493, 0.7046, 0.6593], ["Si", 0.1791, 0.2054, 0.7968], ["Si", 0.839, 0.8302, 0.7676], ["Si", 0.7473, 0.9883, 0.8578], ["Si", 0.1774, 0.1905, 0.7292], ["O", 0.2344, 0.8318, 0.6414], ["O", 0.7996, 0.6893, 0.9557], ["O", 0.3864, 0.1491, 0.8753], ["O", 0.1357, 0.0593, 0.8119], ["Mg", 0.6164, 0.6555, 0.8683], ["Si", 0.3197, 0.9088, 0.7583], ["O", 0.4389, 0.3564, 0.6715], ["O", 0.3341, 0.3278, 0.8066], ["O", 0.5729, 0.2721, 0.7029], ["O", 0.3937, 0.5798, 0.7885], ["O", 0.2195, 0.8682, 0.7303], ["Si", 0.5415, 0.1647, 0.8735], ["O", 0.6932, 0.4656, 0.9249], ["O", 0.0278, 0.3057, 0.8624], ["O", 0.4937, 0.0277, 0.6388], ["O", 0.603, 0.8411, 0.8681], ["O", 0.95, 0.9319, 0.6436], ["Si", 0.9283, 0.194, 0.6978], ["O", 0.0547, 0.8293, 0.6828], ["O", 0.3759, 0.6793, 0.9599], ["O", 0.4862, 0.8417, 0.9162], ["O", 0.9489, 0.9573, 0.9649], ["O", 0.6488, 0.3551, 0.6375], ["Si", 0.9267, 0.7905, 0.6614], ["Si", 0.4959, 0.8426, 0.9505], ["O", 0.5161, 0.5478, 0.637], ["O", 0.9402, 0.4409, 0.6356], ["O", 0.0692, 0.796, 0.9611], ["O", 0.3438, 0.2954, 0.723], ["O", 0.1226, 0.0451, 0.8758], ["Si", 0.4729, 0.8526, 0.8824], ["O", 0.2982, 0.6333, 0.636], ["O", 0.3259, 0.0097, 0.6841], ["O", 0.4839, 0.2415, 0.9469], ["Si", 0.7055, 0.9808, 0.7897], ["O", 0.5697, 0.8361, 0.7796], ["O", 0.4731, 0.0429, 0.7526], ["Si", 0.3791, 0.4877, 0.8167], ["Si", 0.6392, 0.3034, 0.9335], ["O", 0.908, 0.1448, 0.6327], ["Si", 0.4841, 0.3527, 0.704], ["O", 0.0343, 0.5041, 0.9585], ["O", 0.8663, 0.9706, 0.8729], ["O", 0.0198, 0.1396, 0.9146], ["O", 0.792, 0.7206, 0.852], ["Si", 0.1019, 0.9174, 0.7954], ["O", 0.1065, 0.6138, 0.906], ["O", 0.3535, 0.5258, 0.684], ["O", 0.0706, 0.6333, 0.8505], ["Si", 0.891, 0.29, 0.8793], ["Si", 0.9678, 0.4503, 0.669], ["Mg", 0.3935, 0.5422, 0.9334], ["Si", 0.9276, 0.5003, 0.8386], ["O", 0.6231, 0.2163, 0.9048], ["O", 0.7186, 0.3019, 0.7458], ["O", 0.5823, 0.6212, 0.9114], ["O", 0.2836, 0.0913, 0.6348], ["O", 0.3271, 0.7183, 0.8726], ["O", 0.0037, 0.8815, 0.7672], ["Si", 0.7292, 0.2984, 0.7114], ["Si", 0.1327, 0.2688, 0.9332], ["O", 0.613, 0.263, 0.8478], ["O", 0.782, 0.1841, 0.7081], ["O", 0.5265, 0.5186, 0.9605], ["O", 0.0855, 0.2597, 0.9656], ["O", 0.769, 0.7564, 0.7378], ["O", 0.5937, 0.7505, 0.698], ["Si", 0.8452, 0.6992, 0.8226], ["O", 0.7702, 0.7189, 0.794], ["O", 0.513, 0.5261, 0.8362], ["O", 0.3163, 0.7676, 0.7694], ["O", 0.5501, 0.259, 0.788], ["Si", 0.3747, 0.4473, 0.6563], ["O", 0.4951, 0.9981, 0.8712], ["Si", 0.4252, 0.675, 0.7006], ["O", 0.2468, 0.479, 0.8342], ["Si", 0.9583, 0.8366, 0.9482], ["O", 0.4069, 0.6545, 0.7351], ["O", 0.2577, 0.0287, 0.9207], ["O", 0.7397, 0.9864, 0.8239], ["Si", 0.3479, 0.0066, 0.65], ["O", 0.927, 0.3357, 0.9128], ["O", 0.4576, 0.9538, 0.9636], ["Si", 0.3204, 0.1622, 0.941], ["Si", 0.185, 0.9366, 0.7032], ["O", 0.2422, 0.1034, 0.9703], ["O", 0.8721, 0.0402, 0.6835], ["O", 0.6444, 0.8651, 0.9616], ["Si", 0.6057, 0.1841, 0.7681], ["O", 0.2395, 0.3495, 0.6378], ["O", 0.0055, 0.3325, 0.6785], ["O", 0.1389, 0.0445, 0.7145], ["O", 0.8407, 0.4319, 0.6913], ["Mg", 0.5713, 0.3639, 0.8208], ["Si", 0.6857, 0.6843, 0.7091], ["Si", 0.2448, 0.0179, 0.8862], ["O", 0.875, 0.6683, 0.6376], ["O", 0.9531, 0.8674, 0.9145], ["Mg", 0.6741, 0.516, 0.6545], ["O", 0.0525, 0.2201, 0.7202], ["Si", 0.1725, 0.7033, 0.877], ["Si", 0.6549, 0.5791, 0.9369], ["O", 0.2882, 0.2856, 0.9295], ["Si", 0.8436, 0.0007, 0.6499], ["O", 0.83, 0.9705, 0.7734], ["O", 0.1712, 0.184, 0.7633], ["O", 0.1028, 0.6042, 0.6751]]}, "structure_after_r2scan": {"lattice_angstrom": [[9.567, 5.524, 0.0], [-9.567, 5.524, 0.0], [0.0, 0.0, 46.847]], "sites_fractional": [["Ga", 0.9965, 0.4944, 0.5989], ["Ga", 0.1792, 0.8351, 0.5976], ["Ga", 0.0023, 0.9996, 0.5973], ["Ga", 0.1766, 0.3374, 0.6008], ["Ga", 0.3342, 0.6644, 0.598], ["Ga", 0.3339, 0.1641, 0.5985], ["Ga", 0.505, 0.5028, 0.5981], ["Ga", 0.67, 0.8357, 0.6002], ["Ga", 0.5092, 0.0062, 0.5999], ["Ga", 0.6697, 0.3355, 0.6012], ["Ga", 0.8432, 0.6663, 0.5979], ["Ga", 0.8451, 0.1686, 0.5978], ["N", 0.1652, 0.6639, 0.5854], ["N", 0.3409, 0.9996, 0.5839], ["N", 0.1668, 0.1665, 0.5858], ["N", 0.3391, 0.5026, 0.5843], ["N", 0.5028, 0.8346, 0.5865], ["N", 0.4979, 0.3319, 0.5852], ["N", 0.6759, 0.671, 0.5862], ["N", 0.8362, 0.9955, 0.5837], ["N", 0.6767, 0.1703, 0.5863], ["N", 0.8356, 0.5001, 0.5841], ["N", 0.0108, 0.8366, 0.5862], ["N", 0.011, 0.3365, 0.5852], ["Ga", 0.1657, 0.6656, 0.5436], ["Ga", 0.3347, 0.0002, 0.5431], ["Ga", 0.1669, 0.1676, 0.5439], ["Ga", 0.3337, 0.4998, 0.5434], ["Ga", 0.5006, 0.8341, 0.5443], ["Ga", 0.4999, 0.3331, 0.5439], ["Ga", 0.6678, 0.6676, 0.544], ["Ga", 0.8331, 0.9991, 0.5429], ["Ga", 0.668, 0.1677, 0.5443], ["Ga", 0.833, 0.4991, 0.5434], ["Ga", 0.0015, 0.8337, 0.5435], ["Ga", 0.0023, 0.3341, 0.5438], ["N", 0.0, 0.5, 0.5298], ["N", 0.1667, 0.8333, 0.5298], ["N", 0.0, 0.0, 0.5298], ["N", 0.1667, 0.3333, 0.5298], ["N", 0.3333, 0.6667, 0.5298], ["N", 0.3333, 0.1667, 0.5298], ["N", 0.5, 0.5, 0.5298], ["N", 0.6667, 0.8333, 0.5298], ["N", 0.5, 0.0, 0.5298], ["N", 0.6667, 0.3333, 0.5298], ["N", 0.8333, 0.6667, 0.5298], ["N", 0.8333, 0.1667, 0.5298], ["Ga", 0.0, 0.5, 0.488], ["Ga", 0.1667, 0.8333, 0.488], ["Ga", 0.0, 0.0, 0.488], ["Ga", 0.1667, 0.3333, 0.488], ["Ga", 0.3333, 0.6667, 0.488], ["Ga", 0.3333, 0.1667, 0.488], ["Ga", 0.5, 0.5, 0.488], ["Ga", 0.6667, 0.8333, 0.488], ["Ga", 0.5, 0.0, 0.488], ["Ga", 0.6667, 0.3333, 0.488], ["Ga", 0.8333, 0.6667, 0.488], ["Ga", 0.8333, 0.1667, 0.488], ["N", 0.1667, 0.6667, 0.4744], ["N", 0.3333, 1.0, 0.4744], ["N", 0.1667, 0.1667, 0.4744], ["N", 0.3333, 0.5, 0.4744], ["N", 0.5, 0.8333, 0.4744], ["N", 0.5, 0.3333, 0.4744], ["N", 0.6667, 0.6667, 0.4744], ["N", 0.8333, 1.0, 0.4744], ["N", 0.6667, 0.1667, 0.4744], ["N", 0.8333, 0.5, 0.4744], ["N", 0.0, 0.8333, 0.4744], ["N", 1.0, 0.3333, 0.4744], ["Ga", 0.1667, 0.6667, 0.4326], ["Ga", 0.3333, 1.0, 0.4326], ["Ga", 0.1667, 0.1667, 0.4326], ["Ga", 0.3333, 0.5, 0.4326], ["Ga", 0.5, 0.8333, 0.4326], ["Ga", 0.5, 0.3333, 0.4326], ["Ga", 0.6667, 0.6667, 0.4326], ["Ga", 0.8333, 1.0, 0.4326], ["Ga", 0.6667, 0.1667, 0.4326], ["Ga", 0.8333, 0.5, 0.4326], ["Ga", 0.0, 0.8333, 0.4326], ["Ga", 1.0, 0.3333, 0.4326], ["N", 0.0, 0.5, 0.4189], ["N", 0.1667, 0.8333, 0.4189], ["N", 0.0, 0.0, 0.4189], ["N", 0.1667, 0.3333, 0.4189], ["N", 0.3333, 0.6667, 0.4189], ["N", 0.3333, 0.1667, 0.4189], ["N", 0.5, 0.5, 0.4189], ["N", 0.6667, 0.8333, 0.4189], ["N", 0.5, 0.0, 0.4189], ["N", 0.6667, 0.3333, 0.4189], ["N", 0.8333, 0.6667, 0.4189], ["N", 0.8333, 0.1667, 0.4189], ["Ga", 0.0, 0.5, 0.3772], ["Ga", 0.1667, 0.8333, 0.3772], ["Ga", 0.0, 0.0, 0.3772], ["Ga", 0.1667, 0.3333, 0.3772], ["Ga", 0.3333, 0.6667, 0.3772], ["Ga", 0.3333, 0.1667, 0.3772], ["Ga", 0.5, 0.5, 0.3772], ["Ga", 0.6667, 0.8333, 0.3772], ["Ga", 0.5, 0.0, 0.3772], ["Ga", 0.6667, 0.3333, 0.3772], ["Ga", 0.8333, 0.6667, 0.3772], ["Ga", 0.8333, 0.1667, 0.3772], ["N", 0.1667, 0.6667, 0.3635], ["N", 0.3333, 1.0, 0.3635], ["N", 0.1667, 0.1667, 0.3635], ["N", 0.3333, 0.5, 0.3635], ["N", 0.5, 0.8333, 0.3635], ["N", 0.5, 0.3333, 0.3635], ["N", 0.6667, 0.6667, 0.3635], ["N", 0.8333, 1.0, 0.3635], ["N", 0.6667, 0.1667, 0.3635], ["N", 0.8333, 0.5, 0.3635], ["N", 0.0, 0.8333, 0.3635], ["N", 1.0, 0.3333, 0.3635], ["H", 0.3333, 1.0, 0.3417], ["H", 0.1667, 0.1667, 0.3417], ["H", 0.3333, 0.5, 0.3417], ["H", 0.5, 0.8333, 0.3417], ["H", 0.6667, 0.6667, 0.3417], ["H", 0.6667, 0.1667, 0.3417], ["H", 0.8333, 0.5, 0.3417], ["H", 0.0, 0.8333, 0.3417], ["H", 1.0, 0.3333, 0.3417], ["Ga", 0.0007, 0.5039, 0.9965], ["Ga", 0.155, 0.8351, 0.9968], ["Ga", 0.0017, 0.0055, 0.001], ["Ga", 0.1558, 0.3261, 0.0012], ["Ga", 0.3327, 0.6672, 0.999], ["Ga", 0.3254, 0.1635, 0.0043], ["Ga", 0.5008, 0.5007, 0.9997], ["Ga", 0.6655, 0.8394, 0.9993], ["Ga", 0.49, 0.9937, 0.0015], ["Ga", 0.6686, 0.3282, 0.9976], ["Ga", 0.8304, 0.6708, 0.0005], ["Ga", 0.8308, 0.1685, 0.0054], ["N", 0.1658, 0.6703, 0.0112], ["N", 0.3249, 0.9939, 0.0145], ["N", 0.1606, 0.1687, 0.0171], ["N", 0.3289, 0.4961, 0.0117], ["N", 0.4963, 0.8297, 0.015], ["N", 0.5021, 0.3329, 0.0122], ["N", 0.6643, 0.67, 0.0131], ["N", 0.8311, 0.0029, 0.0144], ["N", 0.6602, 0.1623, 0.0141], ["N", 0.8322, 0.5022, 0.0111], ["N", 0.9944, 0.8337, 0.015], ["N", 0.9947, 0.3388, 0.0142], ["Ga", 0.1669, 0.6681, 0.0539], ["Ga", 0.3313, 0.9973, 0.0557], ["Ga", 0.1651, 0.1665, 0.0571], ["Ga", 0.3328, 0.4998, 0.0547], ["Ga", 0.4995, 0.8325, 0.0557], ["Ga", 0.5012, 0.3338, 0.055], ["Ga", 0.6669, 0.6678, 0.0552], ["Ga", 0.8331, 0.9993, 0.056], ["Ga", 0.6647, 0.1659, 0.056], ["Ga", 0.834, 0.5006, 0.0543], ["Ga", 0.0002, 0.8334, 0.0557], ["Ga", 0.0003, 0.3354, 0.0559], ["N", 0.0, 0.5, 0.0691], ["N", 0.1667, 0.8333, 0.0691], ["N", 0.0, 0.0, 0.0691], ["N", 0.1667, 0.3333, 0.0691], ["N", 0.3333, 0.6667, 0.0691], ["N", 0.3333, 0.1667, 0.0691], ["N", 0.5, 0.5, 0.0691], ["N", 0.6667, 0.8333, 0.0691], ["N", 0.5, 0.0, 0.0691], ["N", 0.6667, 0.3333, 0.0691], ["N", 0.8333, 0.6667, 0.0691], ["N", 0.8333, 0.1667, 0.0691], ["Ga", 0.0, 0.5, 0.1109], ["Ga", 0.1667, 0.8333, 0.1109], ["Ga", 0.0, 0.0, 0.1109], ["Ga", 0.1667, 0.3333, 0.1109], ["Ga", 0.3333, 0.6667, 0.1109], ["Ga", 0.3333, 0.1667, 0.1109], ["Ga", 0.5, 0.5, 0.1109], ["Ga", 0.6667, 0.8333, 0.1109], ["Ga", 0.5, 0.0, 0.1109], ["Ga", 0.6667, 0.3333, 0.1109], ["Ga", 0.8333, 0.6667, 0.1109], ["Ga", 0.8333, 0.1667, 0.1109], ["N", 0.1667, 0.6667, 0.1245], ["N", 0.3333, 1.0, 0.1245], ["N", 0.1667, 0.1667, 0.1245], ["N", 0.3333, 0.5, 0.1245], ["N", 0.5, 0.8333, 0.1245], ["N", 0.5, 0.3333, 0.1245], ["N", 0.6667, 0.6667, 0.1245], ["N", 0.8333, 1.0, 0.1245], ["N", 0.6667, 0.1667, 0.1245], ["N", 0.8333, 0.5, 0.1245], ["N", 0.0, 0.8333, 0.1245], ["N", 1.0, 0.3333, 0.1245], ["Ga", 0.1667, 0.6667, 0.1663], ["Ga", 0.3333, 1.0, 0.1663], ["Ga", 0.1667, 0.1667, 0.1663], ["Ga", 0.3333, 0.5, 0.1663], ["Ga", 0.5, 0.8333, 0.1663], ["Ga", 0.5, 0.3333, 0.1663], ["Ga", 0.6667, 0.6667, 0.1663], ["Ga", 0.8333, 1.0, 0.1663], ["Ga", 0.6667, 0.1667, 0.1663], ["Ga", 0.8333, 0.5, 0.1663], ["Ga", 0.0, 0.8333, 0.1663], ["Ga", 1.0, 0.3333, 0.1663], ["N", 0.0, 0.5, 0.18], ["N", 0.1667, 0.8333, 0.18], ["N", 0.0, 0.0, 0.18], ["N", 0.1667, 0.3333, 0.18], ["N", 0.3333, 0.6667, 0.18], ["N", 0.3333, 0.1667, 0.18], ["N", 0.5, 0.5, 0.18], ["N", 0.6667, 0.8333, 0.18], ["N", 0.5, 0.0, 0.18], ["N", 0.6667, 0.3333, 0.18], ["N", 0.8333, 0.6667, 0.18], ["N", 0.8333, 0.1667, 0.18], ["Ga", 0.0, 0.5, 0.2218], ["Ga", 0.1667, 0.8333, 0.2218], ["Ga", 0.0, 0.0, 0.2218], ["Ga", 0.1667, 0.3333, 0.2218], ["Ga", 0.3333, 0.6667, 0.2218], ["Ga", 0.3333, 0.1667, 0.2218], ["Ga", 0.5, 0.5, 0.2218], ["Ga", 0.6667, 0.8333, 0.2218], ["Ga", 0.5, 0.0, 0.2218], ["Ga", 0.6667, 0.3333, 0.2218], ["Ga", 0.8333, 0.6667, 0.2218], ["Ga", 0.8333, 0.1667, 0.2218], ["N", 0.1667, 0.6667, 0.2354], ["N", 0.3333, 1.0, 0.2354], ["N", 0.1667, 0.1667, 0.2354], ["N", 0.3333, 0.5, 0.2354], ["N", 0.5, 0.8333, 0.2354], ["N", 0.5, 0.3333, 0.2354], ["N", 0.6667, 0.6667, 0.2354], ["N", 0.8333, 1.0, 0.2354], ["N", 0.6667, 0.1667, 0.2354], ["N", 0.8333, 0.5, 0.2354], ["N", 0.0, 0.8333, 0.2354], ["N", 1.0, 0.3333, 0.2354], ["H", 0.3333, 1.0, 0.2572], ["H", 0.1667, 0.1667, 0.2572], ["H", 0.3333, 0.5, 0.2572], ["H", 0.5, 0.8333, 0.2572], ["H", 0.6667, 0.6667, 0.2572], ["H", 0.6667, 0.1667, 0.2572], ["H", 0.8333, 0.5, 0.2572], ["H", 0.0, 0.8333, 0.2572], ["H", 1.0, 0.3333, 0.2572], ["O", 0.6942, 0.8824, 0.6387], ["O", 0.9866, 0.4247, 0.8174], ["O", 0.256, 0.9482, 0.7852], ["Si", 0.0843, 0.3678, 0.8307], ["O", 0.857, 0.4082, 0.8659], ["Si", 0.0533, 0.4784, 0.9261], ["O", 0.6963, 0.1191, 0.7824], ["O", 0.2006, 0.8612, 0.8792], ["O", 0.0703, 0.2507, 0.8087], ["O", 0.1786, 0.4327, 0.9234], ["Si", 0.4249, 0.7127, 0.7675], ["O", 0.7892, 0.7124, 0.6818], ["O", 0.3663, 0.7685, 0.6857], ["O", 0.0199, 0.8002, 0.8179], ["O", 0.8251, 0.5415, 0.8215], ["O", 0.7658, 0.1336, 0.8716], ["O", 0.7206, 0.3039, 0.9612], ["Si", 0.9827, 0.0035, 0.8949], ["O", 0.5993, 0.5201, 0.7123], ["Si", 0.2508, 0.7067, 0.6597], ["Si", 0.1831, 0.2102, 0.7971], ["Si", 0.8446, 0.8358, 0.7677], ["Si", 0.7458, 0.9906, 0.8571], ["Si", 0.1794, 0.1967, 0.7295], ["O", 0.2369, 0.8335, 0.6418], ["O", 0.7962, 0.6878, 0.9553], ["O", 0.382, 0.1498, 0.8762], ["O", 0.1433, 0.0652, 0.8121], ["Mg", 0.6205, 0.6595, 0.868], ["Si", 0.3242, 0.9157, 0.7579], ["O", 0.4373, 0.3557, 0.6718], ["O", 0.3388, 0.3348, 0.8063], ["O", 0.5739, 0.2757, 0.7032], ["O", 0.3937, 0.5861, 0.7891], ["O", 0.222, 0.8741, 0.7302], ["Si", 0.5374, 0.1669, 0.8734], ["O", 0.6864, 0.4645, 0.9243], ["O", 0.0277, 0.3094, 0.8628], ["O", 0.4941, 0.0319, 0.6383], ["O", 0.6006, 0.8439, 0.8671], ["O", 0.9498, 0.9354, 0.6438], ["Si", 0.9286, 0.1977, 0.6981], ["O", 0.0576, 0.8355, 0.6828], ["O", 0.3733, 0.6814, 0.9591], ["O", 0.491, 0.8489, 0.9158], ["O", 0.9467, 0.9564, 0.9646], ["O", 0.6511, 0.3607, 0.6373], ["Si", 0.929, 0.7954, 0.6616], ["Si", 0.4963, 0.8444, 0.9501], ["O", 0.5173, 0.5482, 0.6372], ["O", 0.9443, 0.4484, 0.6358], ["O", 0.0648, 0.794, 0.961], ["O", 0.3459, 0.3029, 0.7236], ["O", 0.1179, 0.0453, 0.8758], ["Si", 0.4731, 0.8571, 0.8821], ["O", 0.2974, 0.6346, 0.6361], ["O", 0.3282, 0.0151, 0.684], ["O", 0.4788, 0.238, 0.946], ["Si", 0.7083, 0.984, 0.7888], ["O", 0.5742, 0.8396, 0.778], ["O", 0.4772, 0.0492, 0.7516], ["Si", 0.3808, 0.4937, 0.8169], ["Si", 0.635, 0.303, 0.9331], ["O", 0.9056, 0.1463, 0.6327], ["Si", 0.4847, 0.3561, 0.7043], ["O", 0.0305, 0.5026, 0.9584], ["O", 0.8623, 0.9708, 0.8727], ["O", 0.0141, 0.1388, 0.9146], ["O", 0.7974, 0.7225, 0.8523], ["Si", 0.108, 0.9232, 0.7955], ["O", 0.1042, 0.6143, 0.9061], ["O", 0.3564, 0.5293, 0.6838], ["O", 0.0729, 0.6339, 0.8504], ["Si", 0.8884, 0.2922, 0.8788], ["Si", 0.9691, 0.4546, 0.6691], ["Mg", 0.3901, 0.5438, 0.9326], ["Si", 0.9299, 0.503, 0.838], ["O", 0.6223, 0.2171, 0.9044], ["O", 0.7219, 0.3092, 0.7459], ["O", 0.5802, 0.6233, 0.9111], ["O", 0.2807, 0.0891, 0.6343], ["O", 0.3266, 0.7213, 0.8732], ["O", 0.0097, 0.8887, 0.7673], ["Si", 0.7306, 0.3032, 0.7116], ["Si", 0.1282, 0.2675, 0.9332], ["O", 0.6065, 0.2669, 0.8478], ["O", 0.7823, 0.1884, 0.7081], ["O", 0.522, 0.5179, 0.96], ["O", 0.0828, 0.2588, 0.9657], ["O", 0.7741, 0.7595, 0.738], ["O", 0.5962, 0.755, 0.6986], ["Si", 0.8514, 0.704, 0.8226], ["O", 0.7764, 0.7266, 0.7943], ["O", 0.5157, 0.5318, 0.836], ["O", 0.3208, 0.7743, 0.7685], ["O", 0.5512, 0.2612, 0.7879], ["Si", 0.3759, 0.4483, 0.6564], ["O", 0.4924, 0.0006, 0.8704], ["Si", 0.4271, 0.6771, 0.7008], ["O", 0.2485, 0.4816, 0.8347], ["Si", 0.9543, 0.835, 0.9479], ["O", 0.4059, 0.6526, 0.7351], ["O", 0.2484, 0.0254, 0.9208], ["O", 0.7397, 0.9865, 0.8232], ["Si", 0.348, 0.0081, 0.65], ["O", 0.9219, 0.3371, 0.9124], ["O", 0.4603, 0.9569, 0.9634], ["Si", 0.3152, 0.1604, 0.9408], ["Si", 0.1877, 0.9431, 0.7032], ["O", 0.2396, 0.1024, 0.9704], ["O", 0.8719, 0.044, 0.6836], ["O", 0.6427, 0.8621, 0.9613], ["Si", 0.6084, 0.1884, 0.7679], ["O", 0.2415, 0.3516, 0.6376], ["O", 0.0041, 0.3345, 0.6783], ["O", 0.1428, 0.052, 0.7144], ["O", 0.8406, 0.4356, 0.6911], ["Mg", 0.5648, 0.3656, 0.8203], ["Si", 0.6893, 0.6893, 0.7094], ["Si", 0.2395, 0.0175, 0.8863], ["O", 0.8778, 0.6732, 0.6377], ["O", 0.9472, 0.8659, 0.9142], ["Mg", 0.6774, 0.5192, 0.6552], ["O", 0.0548, 0.2258, 0.7201], ["Si", 0.1717, 0.7047, 0.8772], ["Si", 0.6509, 0.5793, 0.9366], ["O", 0.2828, 0.283, 0.9292], ["Si", 0.8429, 0.0033, 0.6501], ["O", 0.8341, 0.9761, 0.7726], ["O", 0.1718, 0.1893, 0.7635], ["O", 0.1047, 0.6074, 0.6757]]}, "definitions": "The barrier for holes is the channel's valence edge less the insulator's, and that for electrons is the insulator's conduction edge less the channel's. By our own rule, the glass's valence edge passes over one filled level for every 20 anions, which in oxides usually puts it 0.2 to 0.7 eV under the highest, and with nitrogen can put it further. Its conduction edge passes over up to as many empty levels that are spread over fewer than ten atoms.", "run_times": ["r²SCAN and HSE06 on the channel's crystal (4 atoms): 11 s on 16 vCPUs (Intel Xeon).", "melt, quench and vibrations of the glass with PET-MAD, 6 runs (116 atoms): 1,085 to 1,237 s each on 4 vCPUs (Intel Xeon).", "r²SCAN relaxation of the glass in the DFT code, 6 runs (116 atoms): 180 to 485 s each on 16 vCPUs (AMD EPYC, Intel Xeon).", "levels of the glass in the DFT code, once with HSE06 and twice with dielectric-dependent PBE0, 6 runs (116 atoms): 208 to 313 s each on 16 vCPUs (AMD EPYC).", "melt and quench of the insulator on the channel with PET-MAD, 10 runs (299 atoms): 1,183 to 1,968 s each on 16 vCPUs (AMD EPYC).", "r²SCAN relaxation of the stack in the DFT code, 10 runs (389 atoms): 320 to 684 s each on 16 vCPUs (AMD EPYC)."]}